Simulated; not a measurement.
{"formula": "Ba2SiN2", "space_group": "Cmce", "property": "optical response and colour of a metal", "method": {"name": "r²SCAN", "program": "dft", "known_error": "In our tests on 21 metals, its reflectance near 633 nm missed the measured one by 4 percentage points in the median, but by 19 to 28 in copper, TiN and AuAl₂, and in an earlier test by 38 in VN."}, "notes": ["The spectrum is that of independent particles, without local fields or spin–orbit coupling. The free electrons' damping isn't calculated, but taken as 0.1 eV. The transitions between bands are smeared by 0.1 eV, and their lifetimes, which would smooth peaks and dips, are left out.", "A reflectance is a flat surface's at normal incidence, and the colour is that of its mirror reflection in daylight. They and ε are means over polarisations. The film is free-standing and has that mean ε, and the sunlight is AM1.5G. The sphere is far smaller than the wavelength, and a value for a range is a mean over photon energy. The dip is the lowest clear local minimum from 390 to 750 nm, and its place is only rough."], "caution": "Some of these results are doubtful; see the notes after them.", "structure": {"cell": {"a": 5.867, "b": 11.624, "c": 12.768}, "sites": [["Ba", "8f", 0, 0.0541, 0.1421], ["Ba", "8f", 0, 0.1424, 0.5754], ["Si", "8f", 0, 0.2357, 0.3374], ["N", "8f", 0, 0.0904, 0.3623], ["N", "8f", 0, 0.1671, 0.9374]], "relaxed_in": "r²SCAN", "starting_structure": "a guess, made by putting other elements into a known structure and scaling its cell"}, "values": {"unscreened_plasma_energy_of_free_electrons_eV": null, "polarisation_of_plasmon_and_onset": "none, as they are those of the mean ε", "lowest_plasmon_eV": null, "interband_onset_eV": null, "reflectance_percent": {"450 nm": 19, "550 nm": 22, "633 nm": 19, "650 nm": 19}, "permittivity_at_633_nm": {"ε1": 5.5, "ε2": 2.8}, "dip_in_reflectance": {"wavelength_nm": 660, "reflectance_percent": 19}, "interband_ε2": {"0.5 eV": 11, "0.75 eV": 4.9, "1 eV": 3.7, "1.25 eV": 3.8, "1.5 eV": 3.7, "2 eV": 2.8, "3 eV": 3.4, "5 eV": 4.3}, "colour_CIELAB": {"L*": 53, "a*": -5, "b*": 3, "C*": 6}, "sunlight_absorbed_by_an_opaque_piece_percent": 73, "daylight_through_a_10_nm_film_percent": 65, "width_of_hyperbolic_range_eV": 0.52, "absorption_of_a_small_sphere_in_water_um2_per_um3": {"400 to 700 nm": 9.9, "700 to 1350 nm": 11}, "mean_interband_ε2_from_800_to_2500_nm": 4.8}, "ground_state": {"method": "r²SCAN", "program": "dft", "energy_above_hull_meV_per_atom": 201, "magnetic_order": "none"}, "notes_on_the_results": {"notes": ["In this method it is a semimetal, whose few free carriers depend on how the Fermi level is smeared. Their plasma energy comes out about 0.7 eV (1.1 along a, 0.3 along b and 0.6 along c), which is too rough to count as a value, and the plasmon gets none either.", "Up to 8 eV, the mean ε₂ of the transitions between bands has local peaks of 4.7 at 2.4 eV and 5.2 at 6.9 eV. It is already over 1 at 0.3 eV, the lowest energy that is looked at, so no onset is given.", "At 633 nm, by axis, ε is 1.8 + 1.5i along a, 8.4 + 2.4i along b and 6.4 + 4.5i along c. Depending on the polarisation, it reflects 8% along a, 25% along b and 25% along c, a contrast of 17 points.", "Between 0.5 and 5 eV, a small sphere of it in water absorbs with its most prominent peak at 1.22 eV, where its cross-section for each volume is 15 μm² per μm³ and ε is −2.5 + 3.2i for the polarisation that absorbs most. By 5 eV that cross-section has risen further, to 33. The sphere's plasmon needs ε₁ near −3.5 and a small ε₂.", "From 0.62 eV to 1.14 eV the crystal is hyperbolic: ε₁ is negative for one polarisation and positive for another, and in both larger in size than ε₂. The loss matters least at 0.84 eV, where ε is −11 + 7.1i along a, 8.2 + 1.4i along b and 9.0 + 3.2i along c. Its lower end is set by the negative ε₁, and just beyond it ε is −20 + 20i along a. Its upper end is set by the negative ε₁, and just beyond it ε is −3.4 + 3.5i along a.", "The remaining notes are on the crystal's structure and ground state.", "The ground state's bands, in r²SCAN, touch or overlap only slightly, and that functional can close a real gap."]}, "run_times": {"this_property": ["r²SCAN single point with independent-particle optics (20 atoms, 144 k-points, 163 empty bands): 60 min on 16 vCPUs (AMD EPYC)."]}}